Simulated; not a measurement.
{"formula": "Y6Fe2Cu", "space_group": "Immm", "property": "magnetic ground state among collinear orders", "method": {"name": "r²SCAN", "program": "dft", "known_error": "On metals of V to Ni other than oxides and halides in our tests, it told rightly whether a magnet has a net moment or is an antiferromagnet in 82 of 96, made strong magnets' net moments 14% too large on average, and gave moments to 13 of 22 that have no magnetic order. Its competing phases and elements may have used any of our builds. Put on one zero, their energies agreed within 0.13 meV per atom in nine of ten, but about one magnetic run in fifty ended in another state."}, "notes": ["The moments are spins alone, and a site's is that within a sphere whose radius is about 0.4 of its atom's shortest bond.", "A label such as Y1 counts that element's sites, in the structure's order.", "r²SCAN puts the magnetic metals Cr, Fe and Co too low in energy beside many of their compounds, so one that has been made can seem unstable, most of all where that element is among its competing phases.", "Plain r²SCAN's moments in the antiferromagnetic metals that we tested were about right where the measured ones are large, but 1 to 2 μB too high where those are about 2 μB or less. Plain r²SCAN also gives moments, small or large, to many metals that have no magnetic order."], "caution": "Some of these results are doubtful; see the notes after them.", "structure": {"cell": {"a": 9.405, "b": 9.7, "c": 9.889}, "sites": [["Y", "8l", 0, 0.1987, 0.1822], ["Y", "8m", 0.3082, 0, 0.2463], ["Y", "8n", 0.3211, 0.2666, 0], ["Fe", "4e", 0.1245, 0, 0], ["Fe", "4i", 0, 0, 0.3904], ["Cu", "2b", 0, 0.5, 0.5], ["Cu", "2d", 0.5, 0, 0.5]], "relaxed_in": "r²SCAN", "starting_structure": "a calculated one from the Alexandria database"}, "values": {"magnetic_order": "antiferromagnetic", "kind_of_order_is_decided_in_this_method": true, "net_moment_μB_per_formula_unit": 0.0, "site_moments_μB": {"Y1": [0.22, -0.22], "Y2": [0.15, -0.15], "Y3": [0.1, -0.1], "Fe1": [2.43, -2.43], "Fe2": [2.27, -2.27], "Cu2": [0.04, -0.04]}, "list_of_orders": [{"order": "parallel spins", "energy_meV_per_magnetic_atom": 0}, {"order": "the ground state's order (spins opposed in none of the Fe2–Fe2 pairs at 2.20 Å, none of the Fe1–Fe2 pairs at 3.91 Å and all at 6.18 Å)", "energy_meV_per_magnetic_atom": 4.5}, {"order": "spins opposed in none of the Fe2–Fe2 pairs at 2.20 Å, none of the Fe1–Fe2 pairs at 3.91 Å and half at 6.18 Å", "energy_meV_per_magnetic_atom": 12.9}, {"order": "spins opposed in all of the Fe2–Fe2 pairs at 2.20 Å, none of the Fe1–Fe2 pairs at 3.91 Å and half at 6.18 Å", "energy_meV_per_magnetic_atom": 141}]}, "ground_state": {"method": "r²SCAN", "program": "dft", "energy_above_hull_meV_per_atom": 100}, "notes_on_the_results": {"notes": ["By their coarse meshes of k-points, the list's energies can be several meV off.", "Spins are parallel out to 4.03 Å, and opposed in all of the Fe1–Fe2 pairs at 6.10 Å and in none at 6.14 Å. The spins form alternating (010) layers, 4.9 Å apart.", "This is the lowest state found from 24 collinear starts. The list's distances and energies, per Fe, are from rougher runs with fewer k-points, on the structure relaxed from parallel spins. With the two compared states relaxed and with the full k-points, this state lies 13.4 meV per Fe below parallel spins. The list leaves out further states, from +58 up.", "This order ends lower than in the list, after a relaxation that strains the crystal by up to 2.5% and shifts atoms by up to 0.07 Å."]}}